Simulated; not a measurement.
{"what": "Modifying a surface, as before an etch: added H, on bare Mo(110)", "coverage": "12 H atoms in the cell, which is 14.3 per nm², or 1 for each (1×1) cell of the unreconstructed face", "series": "The coverage changes, through 1, 3, 4, 6, 9, 12, 18 and 24 in the cell.", "method": "Plane-wave PAW DFT in our DFT code, with a smooth cutoff centred on 570 eV, a shifted 4×4 mesh, a dipole correction, and Gaussian smearing of 0.2 eV, extrapolated to zero. Slabs and gases were relaxed in r²SCAN+rVV10. RPBE and rev-vdW-DF2 are single points on the r²SCAN+rVV10 structures and lattice, and of those only rev-vdW-DF2 has dispersion. The cell keeps the untreated lattice, so a modified layer can be strained. Energies have no zero-point, thermal or spin–orbit terms, and none is a barrier. Each slab's energy had a search for lower electronic states, spin-polarised ones included. Each gas is the lowest of a few shapes, in each functional's own lowest spin, which needn't be the measured ground state.", "starting_surface": "Mo₆₀, over 83.9 Å². The slab was cut from the bulk crystal, with 5 atomic layers. The lowest 2 are held at the bulk's places.", "search": "Basin hopping with short anneals, on the learned potentials PET-MAD-XS and PET-MAD-S (1.6), which have no spin, tried 23,918 structures, with the added atoms on the surface, in its bonds and beneath it. The lowest structures with other added elements were also tried here, first on a learned potential. The surface's own atoms could move, but none was added or lost. A structure didn't count if a molecule had come off (but for a hydride that hydrogen bonds hold), if two like added atoms had bonded, if one lay among the held atoms, or if it stood over 6 Å above the starting top. DFT calculated 16 of them and relaxed 3, with PET-MAD-S choosing the optimiser's steps. DFT ranked them without spin, apart from the few that had a search for lower states. The lowest in this cell needn't be the real surface's form, nor one that it can reach.", "known_errors": "This kind's check against measurements passed for structures, and missed for energies and levels. In r²SCAN+rVV10, 25 bond lengths of adatoms on metals, Si and Ge were off by a mean 1.3% (0.03 Å), and the commonest site was right in all 30 layers, though for I on Ni(100) the lowest structure was a rebuilt one, and not the measured overlayer. It overbound H, O, Cl and I on metals by a mean 12% of the bond to the free atom (0.41 eV in 14 cases, against a mark of 8%), and by 28% in the four with a halogen. On those 14, rev-vdW-DF2 erred by 12% and RPBE by 5%. They take the lowest calculated coverage, which can be below the measured one. In r²SCAN+rVV10, eight changes of a work function, ionisation energy or electron affinity were off by a mean 38% (0.51 eV, against a mark of 25%), and 11 of 12 measured signs were right. The largest error was 87% (2.6 eV), for O on diamond, where the search found a rebuilt layer that the real surface needn't have. Against nine measured enthalpies of reactions among main-group gases, the bare electronic energies were off by a mean 2% (0.16 eV) in r²SCAN+rVV10, 8% in RPBE, 5% in rev-vdW-DF2 and 2% in HSE06. Against four of tungsten's fluorides, which also lack spin–orbit coupling, r²SCAN+rVV10 overbound by a mean 7% (0.9 eV). Removal energies haven't been checked against measurements, and aren't etch rates. They can jump by several eV between coverages, with how well the hole heals. Of about 1,600 whose remaining atoms another calculation also reached, a fifth were over 10% lower with the rest in its lowest known form. RPBE's removal energies can be far below the others'. In one test each on Si, TiN and HfO₂, relaxing the slabs in RPBE at its own volume raised them by 1, 5 and 19% (up to 0.65 eV), which closed under a fifth of that difference. A second search, twice as hard and from another seed, ended over 0.05 eV a cell above or below the first in 3 of 78 plain overlayers, and in 33 of 76 rebuilt layers. Those 33 differed by a median 3% of the mean reaction energy (0.04 eV), and four by over 10%. On the same structures and one k-point, VASP differed from our DFT code by a mean 0.7% in both 173 reaction energies (0.01 eV) and 100 removal energies (0.03 eV). We relaxed two coverages of F on this face again in r²SCAN+rVV10, on a slab with two more free layers. That moved their mean energies from F₂ by under 1%, and their changes of the work function by at most 0.07 eV (3%).", "lowest_structure_in_r²SCAN+rVV10": "The added atoms lie on the surface, and break none of its back bonds.", "reaction_energies_eV (negative is downhill)": [{"reaction": "1/2 H₂(g) → H(surface)", "mean_from_the_starting_surface": {"r²SCAN+rVV10": -0.81, "RPBE": -0.57, "rev-vdW-DF2": -0.7}, "methods_on_its_sign": "they agree", "mean_from_9_to_12_in_the_cell": {"r²SCAN+rVV10": -0.78, "RPBE": -0.53, "rev-vdW-DF2": -0.67}}, {"reaction": "H(g) → H(surface)", "mean_from_the_starting_surface": {"r²SCAN+rVV10": -3.15, "RPBE": -2.85, "rev-vdW-DF2": -3.13}, "methods_on_its_sign": "they agree"}], "taking_off_an_atom": {"about": "The energy to take one atom of the surface into the gas, alone or with ligands from within 5 Å. PET-MAD-S ranked up to 12 unlike atoms that have enough within that reach, mostly with only their own and the nearest others, and DFT relaxed what the easiest of those left behind. That had no further search, so each value is an upper bound on its reaction's energy in this cell. A lone atom was taken from a modified site. Bonds and moves are net changes, since a like atom can drop into the hole. Only these products were tried.", "from_this_surface": [{"leaves_as": "Mo(g)", "its_unpaired_electrons_in_r²SCAN+rVV10": 6, "energy_eV": {"r²SCAN+rVV10": 7.76, "RPBE": 7.13, "rev-vdW-DF2": 8.37}, "methods_on_the_sign": "they agree", "bonds_cut": {"Mo–Mo": 6, "Mo–H": 3}, "atoms_tried": 1, "largest_move_of_the_rest_Å": 0.33}], "from_the_starting_surface": [{"leaves_as": "Mo(g)", "its_unpaired_electrons_in_r²SCAN+rVV10": 6, "energy_eV": {"r²SCAN+rVV10": 7.62, "RPBE": 7.07, "rev-vdW-DF2": 8.24}, "methods_on_the_sign": "they agree", "bonds_cut": {"Mo–Mo": 6}, "atoms_tried": 1, "largest_move_of_the_rest_Å": 0.08}]}, "the_modified_layer": {"about": "All in r²SCAN+rVV10, as means over each group. For the surface's own atoms, two numbers are the values before and after the modification. Bonds are judged by distance. A back bond joins two of the starting surface's atoms, other than H and terminal groups, and counts as broken once it's 25% longer or another atom has gone into it. ICOHP (more negative for a stronger covalent bond, and not a bond energy) and the bond order ICOBI come from our DFT code's own, still provisional projection, and compare only between bonds of the same elements. Bader's charges are left out where their basins are in doubt. Löwdin's depend on the projection, and show only trends.", "added_atoms": [{"atoms": "12 H, bonded to 3 Mo", "height_over_those_Å": 1.07, "Bader_charge_e": -0.47, "Löwdin_charge_e": -0.23, "H–Mo": {"length_Å": 1.976, "range_Å": [1.9, 2.01], "ICOHP_eV": -1.59, "ICOBI": 0.23}}], "lowest_and_highest_added_atom_over_the_starting_top_Å": [1.13, 1.13], "mean_distance_to_the_nearest_like_added_atom_Å": {"H": 2.72}, "the_surface's_atoms": [{"atoms": "12 Mo, bonded to 3 H of the added atoms", "rise_Å": 0.06, "Bader_charge_e": [-0.07, 0.41], "change_of_Löwdin_charge_e": 0.22, "back_bonds_an_atom": {"before": 6.0, "kept": 6.0}, "kept_back_bonds": {"to": "Mo", "length_Å": [2.695, 2.712], "ICOHP_eV": [-2.27, -2.01], "ICOBI": [0.627, 0.529]}}], "broken_back_bonds_in_the_cell": 0}, "levels_eV": {"work_function_before_and_after": {"r²SCAN+rVV10": [4.66, 4.69], "RPBE": [4.38, 4.5], "rev-vdW-DF2": [4.78, 4.86]}, "its_change": {"r²SCAN+rVV10": 0.03, "RPBE": 0.12, "rev-vdW-DF2": 0.09}}, "other_structures": {"others_that_r²SCAN+rVV10_relaxed_to_within_0.01_to_0.2_eV_a_cell": 0, "some_with_other_sites_or_bonds (which needn't be the next lowest)": [{"r²SCAN+rVV10_energy_above_this_one_eV_a_cell": 1.33, "added_atoms": "11 H bonded to 3 Mo; 1 H bonded to 4 Mo, with at least one of those over 0.6 Å above it. Broken bonds of the surface's own: 0."}]}, "structure": {"about": "Relaxed in r²SCAN+rVV10, in Cartesian Å, and without its 36 deepest atoms.", "cell": [[10.428, 0.0, 0.0], [-3.792, 8.044, 0.0], [0.0, 0.0, 28.0]], "added": ["H 4.04 6.17 11.94", "H 6.89 7.51 11.94", "H 6.41 4.83 11.94", "H 8.31 0.81 11.94", "H 8.78 3.49 11.94", "H 1.20 4.83 11.94", "H -1.17 6.17 11.94", "H 3.10 0.81 11.94", "H 5.94 2.15 11.94", "H 1.67 7.51 11.94", "H 3.57 3.49 11.94", "H 0.73 2.15 11.93"], "others": ["Mo 5.19 7.43 10.86", "Mo -0.97 2.06 10.86", "Mo 7.08 3.41 10.86", "Mo -2.87 6.09 10.86", "Mo -0.50 4.75 10.86", "Mo 1.87 3.41 10.86", "Mo 4.24 2.07 10.86", "Mo 4.71 4.75 10.86", "Mo 2.34 6.09 10.86", "Mo 6.61 0.72 10.86", "Mo -0.03 7.43 10.86", "Mo 1.40 0.72 10.86", "Mo 5.68 2.69 8.68", "Mo -1.43 6.72 8.68", "Mo 5.21 0.01 8.68", "Mo 3.79 6.72 8.68", "Mo 8.05 1.35 8.68", "Mo 6.16 5.37 8.68", "Mo -1.90 4.03 8.68", "Mo -0.01 0.01 8.68", "Mo 0.47 2.69 8.68", "Mo 2.84 1.35 8.68", "Mo 3.31 4.03 8.68", "Mo 0.94 5.37 8.68"]}, "second_code": {"method": "r²SCAN+rVV10 single points on the same structures, in our DFT code and in VASP (600 eV), in eV. Both use one k-point, so they compare the codes and aren't converged values.", "1/2 H₂(g) → H(surface)": {"our DFT code": -0.94, "VASP": -0.95}}, "run_times": ["r²SCAN+rVV10 relaxation of the starting surface in our DFT code, with other functionals' single points (60 atoms): 2,404 s on 16 vCPUs (AMD EPYC).", "r²SCAN+rVV10 relaxations of a gas in our DFT code, with other functionals' single points, 3 runs (1 to 2 atoms): 29 to 924 s each on 8 vCPUs (AMD EPYC).", "relaxations with the treatment undone, on the learned potential PET-MAD-S (1.6): 27 s on 32 vCPUs (AMD EPYC).", "r²SCAN+rVV10 relaxations of the surfaces that products leave behind, in our DFT code, with other functionals' single points, 2 runs (59 to 71 atoms): 1,392 to 1,549 s each on 32 vCPUs (AMD EPYC).", "basin hopping on the learned potentials PET-MAD-XS and PET-MAD-S (1.6), 2 runs (72 atoms): 1,213 to 1,745 s each on 16 vCPUs (AMD EPYC, Intel Xeon).", "r²SCAN+rVV10 relaxations of a coverage's candidates in our DFT code, with other functionals' single points (72 atoms): 3,321 s on 32 vCPUs (AMD EPYC).", "relaxations with a learned potential, and not DFT (72 atoms): 1 s on one shared H100.", "single point with r²SCAN+rVV10 in our DFT code, 2 runs (60 to 72 atoms): 290 to 377 s each on 16 vCPUs (AMD EPYC)."]}